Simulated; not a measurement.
{"material": "amorphous Hf₄₇Si₂₈Zr₂₅ oxide", "family": "optical oxide films and glasses", "design": {"base": "Hf", "second": "Zr", "second_percent": 25, "third": "Si", "third_percent": 28, "fourth": null, "fourth_percent": 0}, "nominal_atomic_percent": {"Hf": 15.67, "O": 66.67, "Si": 9.33, "Zr": 8.33}, "method": "One cell of this glass, which learned potentials quenched from the melt and DFT then relaxed. One cell's values scatter about the glass's. Springs kept the hot anions from pairing. So fast a quench leaves more disorder than a real glass has, and the composition may really crystallise or unmix. VASP then calculated the cells in r²SCAN+rVV10 at one k-point, without spin. A cell counts as relaxed if no force is over 0.15 eV/Å. A learned potential proposes how the ions follow a strain or a field, and directions in which it slides are pinned. That can leave one cell's modulus a fifth too high. The moduli are Voigt's averages, an upper bound. Neighbours are counted within 1.32 times the cation's usual distance to its three nearest anions, and their means are over the cations. The mean bond length averages each kind of bond's median. The formation energy is from the elements' crystals and molecules, whose runs had their own cutoff and k-meshes, with no correction. The electrons' responses are plain r²SCAN's. The spectrum is of independent electrons on a finer mesh, with the empty bands raised by HSE06's shift. Tauc's line is fitted where α is 30,000 to 200,000 per cm, and no gap is given where it ends well below the cells' lowest transitions. The index is at 633 nm, from ε∞ in a finite field, with that spectrum's dispersion.", "check_against_measurements": {"summary": "Against measurements on dense films and bulk glasses of oxides and oxynitrides, this method's mean error, and its root-mean-square error in a change, were: density 1% low and 5% (45 cases); Young's modulus 18% low and 21% (29 cases); index 1% high and 3% (34 cases); dielectric constant κ 3% low and 37% (76 cases); Tauc gap 13% low and 23% (31 cases, and 1 with no value). Over amorphous materials of all sorts, they were 1% high and 2% for 50 bond lengths, and 1% high and 13% for 53 coordination numbers. No formation energy or thermal conductivity was compared.", "properties": {"density": {"bar": "met", "least_change_taken_as_resolved": "12%"}, "Young's modulus": {"bar": "missed, with an error in a change of 21% (23% among films), against a bar of 11% and 64% for predicting no change", "least_change_taken_as_resolved": "26%"}, "refractive index": {"bar": "missed, with an error in a change of 4.1% among films, against a bar of 3.5% and 19% for predicting no change", "least_change_taken_as_resolved": "7%"}, "dielectric constant κ": {"bar": "missed, with an error in a change of 37% (45% among films), against a bar of 15% and 90% for predicting no change", "least_change_taken_as_resolved": "57%"}, "Tauc gap": {"bar": "missed, with an error in a change of 23%, against a bar of 9% and 39% for predicting no change", "least_change_taken_as_resolved": "26%"}, "mean bond length": {"bar": "missed, with an error in a change of 2.7% among films, against a bar of 2% and 22% for predicting no change", "least_change_taken_as_resolved": "4%"}, "mean coordination number": {"bar": "missed, with an error in a change of 13% (15% among films), against a bar of 10% and 69% for predicting no change", "least_change_taken_as_resolved": "17%"}}}, "atoms_in_the_cell": {"Hf": 15, "O": 66, "Si": 9, "Zr": 9}, "density_g_per_cm3": 5.915, "youngs_modulus_gpa": 90.247, "mean_coordination": 5.364, "mean_bond_length_angstrom": 2.003, "formation_energy_ev_per_atom": -3.457, "static_dielectric_constant": 11.903, "refractive_index": 1.893, "tauc_gap_ev": 5.61, "bulk_modulus_gpa": 66.605, "shear_modulus_gpa": 35.414, "electronic_dielectric_constant": 3.49, "hse06_gap_between_levels_at_gamma_ev": 5.391, "failures": [], "structure_from_the_learned_potential": {"cubic_cell_side_angstrom": 11.056, "positions_angstrom": {"Hf": [[3.513, 5.64, 1.652], [10.329, 7.101, 10.096], [8.809, 4.41, 0.221], [1.366, 6.86, 4.759], [2.327, 2.812, 0.215], [9.465, 9.082, 1.677], [5.419, 3.139, 10.666], [10.564, 1.398, 1.962], [9.49, 5.532, 6.57], [4.329, 2.849, 4.078], [7.279, 0.919, 2.314], [5.894, 8.344, 2.418], [0.179, 3.12, 4.84], [0.146, 5.289, 2.175], [5.283, 6.324, 4.953]], "O": [[7.665, 0.001, 4.248], [10.94, 3.349, 2.788], [10.582, 7.418, 2.047], [5.91, 10.317, 5.999], [3.522, 10.486, 7.05], [4.708, 1.369, 5.65], [6.578, 2.129, 0.943], [2.916, 9.978, 1.916], [3.127, 7.482, 0.609], [5.707, 7.035, 6.776], [7.862, 8.679, 2.799], [3.957, 1.863, 10.719], [9.912, 9.574, 4.782], [1.869, 9.594, 8.874], [9.078, 8.838, 10.819], [10.257, 2.062, 8.652], [6.72, 4.796, 0.303], [6.418, 2.429, 4.023], [4.564, 6.94, 2.982], [8.404, 6.328, 10.538], [0.706, 8.358, 10.998], [8.857, 0.03, 1.518], [8.714, 2.165, 2.863], [10.664, 1.458, 6.032], [10.276, 10.622, 8.004], [3.656, 10.379, 4.38], [1.869, 4.4, 1.466], [4.124, 7.888, 8.686], [5.797, 3.383, 8.719], [10.082, 5.56, 8.515], [8.275, 0.562, 9.721], [4.412, 4.322, 2.871], [6.249, 7.428, 0.702], [8.811, 7.376, 5.859], [3.091, 6.076, 5.389], [1.486, 8.671, 3.939], [6.052, 6.306, 9.31], [1.449, 0.938, 7.789], [1.855, 6.526, 2.661], [0.071, 10.168, 2.285], [9.616, 2.439, 0.198], [9.657, 8.137, 8.507], [7.537, 2.161, 7.138], [3.998, 4.48, 0.074], [6.645, 8.763, 8.778], [2.399, 3.433, 5.058], [1.114, 9.858, 6.322], [2.758, 4.606, 7.564], [8.936, 4.921, 2.125], [0.297, 7.105, 6.406], [8.274, 9.792, 6.868], [5.481, 10.391, 2.38], [0.158, 4.212, 6.62], [1.084, 1.453, 0.861], [4.729, 4.267, 5.669], [8.187, 3.271, 9.472], [6.849, 5.441, 4.25], [0.6, 1.268, 3.746], [1.348, 3.329, 9.722], [3.829, 1.392, 2.794], [1.242, 6.543, 9.262], [9.242, 3.92, 5.11], [6.034, 8.189, 4.453], [10.621, 5.294, 0.148], [7.775, 4.777, 7.287], [0.175, 5.373, 4.262]], "Si": [[2.006, 10.489, 7.581], [6.775, 6.319, 10.729], [3.92, 10.842, 2.788], [5.65, 7.543, 8.309], [7.25, 3.482, 8.055], [4.388, 10.811, 5.768], [9.117, 1.912, 9.782], [10.874, 1.022, 7.577], [3.169, 4.532, 6.057]], "Zr": [[7.73, 9.062, 5.087], [2.507, 7.95, 9.777], [10.285, 8.838, 6.744], [8.37, 9.721, 8.991], [6.81, 1.117, 5.652], [0.559, 10.441, 4.365], [1.562, 8.439, 1.794], [0.932, 4.681, 8.442], [7.985, 3.966, 3.632]]}}, "structure_relaxed_by_dft": {"cubic_cell_side_angstrom": 11.051, "positions_angstrom": {"Hf": [[3.5, 5.637, 1.65], [10.323, 7.102, 10.087], [8.807, 4.415, 0.21], [1.362, 6.848, 4.761], [2.35, 2.808, 0.221], [9.464, 9.083, 1.682], [5.437, 3.129, 10.662], [10.574, 1.401, 1.964], [9.502, 5.534, 6.556], [4.33, 2.852, 4.085], [7.294, 0.906, 2.322], [5.871, 8.357, 2.407], [0.17, 3.122, 4.841], [0.137, 5.288, 2.174], [5.267, 6.322, 4.929]], "O": [[7.668, 11.045, 4.246], [10.946, 3.346, 2.789], [10.573, 7.418, 2.065], [5.916, 10.308, 5.99], [3.519, 10.475, 7.049], [4.706, 1.369, 5.645], [6.598, 2.148, 0.968], [2.943, 9.954, 1.914], [3.118, 7.464, 0.619], [5.695, 7.047, 6.755], [7.842, 8.677, 2.772], [3.984, 1.846, 10.725], [9.902, 9.572, 4.77], [1.834, 9.59, 8.867], [9.088, 8.833, 10.816], [10.259, 2.075, 8.661], [6.727, 4.798, 0.298], [6.409, 2.418, 4.018], [4.551, 6.94, 2.977], [8.397, 6.337, 10.517], [0.703, 8.362, 11.011], [8.871, 0.031, 1.513], [8.726, 2.146, 2.897], [10.635, 1.481, 6.038], [10.265, 10.621, 7.995], [3.664, 10.377, 4.375], [1.863, 4.4, 1.46], [4.108, 7.892, 8.671], [5.788, 3.384, 8.706], [10.076, 5.559, 8.514], [8.276, 0.559, 9.722], [4.405, 4.333, 2.884], [6.226, 7.425, 0.693], [8.814, 7.373, 5.838], [3.091, 6.067, 5.384], [1.491, 8.656, 3.945], [6.033, 6.295, 9.296], [1.444, 0.942, 7.769], [1.847, 6.512, 2.678], [0.084, 10.166, 2.287], [9.609, 2.444, 0.21], [9.659, 8.134, 8.494], [7.551, 2.157, 7.14], [4.013, 4.463, 0.09], [6.637, 8.747, 8.78], [2.395, 3.437, 5.063], [1.112, 9.851, 6.31], [2.755, 4.618, 7.574], [8.947, 4.902, 2.121], [0.288, 7.088, 6.414], [8.27, 9.765, 6.87], [5.494, 10.425, 2.387], [0.161, 4.216, 6.616], [1.092, 1.454, 0.859], [4.739, 4.256, 5.675], [8.175, 3.269, 9.469], [6.838, 5.431, 4.239], [0.613, 1.27, 3.754], [1.361, 3.322, 9.728], [3.791, 1.407, 2.795], [1.238, 6.545, 9.265], [9.237, 3.928, 5.107], [6.029, 8.179, 4.429], [10.615, 5.302, 0.146], [7.783, 4.782, 7.281], [0.145, 5.38, 4.266]], "Si": [[1.998, 10.482, 7.573], [6.768, 6.32, 10.713], [3.923, 10.852, 2.785], [5.637, 7.538, 8.295], [7.244, 3.485, 8.043], [4.391, 10.807, 5.77], [9.111, 1.915, 9.788], [10.86, 1.031, 7.577], [3.178, 4.527, 6.067]], "Zr": [[7.729, 9.044, 5.081], [2.501, 7.954, 9.776], [10.282, 8.836, 6.734], [8.363, 9.711, 8.99], [6.82, 1.117, 5.649], [0.561, 10.433, 4.354], [1.567, 8.432, 1.803], [0.928, 4.676, 8.447], [7.978, 3.957, 3.625]]}}, "run_times": ["melt and quench on the learned potential PET-MAD-S 1.6 (with VASP's single points, to correct its pressure), 6 runs (99 to 102 atoms): 4,574 to 4,900 s each on 4 vCPUs (Intel Xeon).", "r²SCAN+rVV10 relaxation in VASP, 6 runs (99 to 102 atoms): 276 to 525 s each on 16 vCPUs (AMD EPYC, Intel Xeon).", "r²SCAN response to a field in VASP, 4 runs (99 to 102 atoms): 1,013 to 2,277 s each on 16 vCPUs (AMD EPYC, Intel Xeon).", "r²SCAN+rVV10 force constants in VASP, 4 runs (99 to 102 atoms): 526 to 678 s each on 16 vCPUs (AMD EPYC, Intel Xeon).", "r²SCAN+rVV10 elastic constants in VASP, 6 runs (99 to 102 atoms): 675 to 1,260 s each on 16 vCPUs (AMD EPYC, Intel Xeon).", "HSE06 levels in VASP, 4 runs (99 to 102 atoms): 179 to 342 s each on 16 vCPUs (AMD EPYC, Intel Xeon).", "r²SCAN optical spectrum in VASP, 4 runs (99 to 102 atoms): 460 to 800 s each on 16 vCPUs (AMD EPYC, Intel Xeon)."]}